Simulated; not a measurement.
{"formula": "AgCu2F5", "space_group": "P2_1/m", "property": "altermagnetism and spin splitting", "method": {"name": "r²SCAN+U (U = 3 eV on Cu)", "program": "dft", "known_error": "Its classing of a given order agreed with a second analysis for all 137 antiferromagnets in our tests, so it is as sure as the calculated order and structure."}, "notes": ["These values belong to the calculated collinear order, which may well not be the real one, and another order would have others.", "In the calculated order, spins are opposed in all of the Cu–Cu pairs at 2.97 Å and in none at 3.14 Å. The real crystal's pattern can be another.", "The remaining notes are on the crystal's structure and ground state.", "In our tests on five chlorides and bromides, the gap in r²SCAN with a U was up to 1.5 eV too narrow. We have tested no fluoride, whose gap may be several eV too narrow.", "r²SCAN+U can choose the wrong magnetic order, or give one to a crystal that really has none.", "Where Cu is beyond divalent, the gap and the moments can be false: r²SCAN with a U gave both to LaCuO₃, whose films are paramagnetic metals (Wang et al., arXiv:2504.07369, 2025).", "With a U, an order of the d orbitals can distort a crystal far more than it really does."], "structure": {"cell": {"a": 3.143, "b": 12.121, "c": 5.374, "beta": 101.91}, "sites": [["Ag", "2e", 0.1332, 0.25, 0.1098], ["Cu", "4f", 0.1515, 0.599, 0.3811], ["F", "2e", 0.794, 0.25, 0.4924], ["F", "4f", 0.1618, 0.0642, 0.3561], ["F", "4f", 0.4924, 0.6266, 0.1409]], "relaxed_in": "r²SCAN+U (U = 3 eV on Cu)", "starting_structure": "a calculated one from the Alexandria database"}, "values": {"is_altermagnet": false, "largest_spin_moment_within_a_sphere_μB": 0.78, "best_other_order_less_best_altermagnet_meV_per_magnetic_atom": -0.3}, "ground_state": {"method": "r²SCAN+U", "program": "dft", "energy_above_hull_meV_per_atom": 40, "magnetic_order": "antiferromagnetic"}, "notes_on_the_results": {"notes": ["It isn't an altermagnet, since an inversion takes one spin's atoms to the other's, which makes the two spins' bands the same at every k-point. Of the orders that were searched, the best altermagnet lies within 0.5 meV per Cu of it, which is too close to rank.", "The remaining notes are on the crystal's structure and ground state.", "The crystal's relaxation began in space group Cmcm with 16 atoms in the primitive cell, and didn't keep that symmetry."]}}